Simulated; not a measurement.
{"formula": "CdGeO3", "space_group": "C2/c", "property": "band gap under pressure", "method": {"name": "r²SCAN, from cells of slightly less and more volume with the shape and atoms relaxed, at 0 K", "program": "dft", "known_error": "In our tests of r²SCAN on nine mostly stiff crystals without moments, the gap's dE/d ln V was on average 1.0 eV from the measured one and its dE/dP 7 meV per GPa, though a soft crystal's error per GPa can be many times that."}, "notes": ["The remaining notes are on the crystal's structure and ground state.", "The gap of an oxide of Zn, Cd, In or tetravalent Sn in r²SCAN is often half the real one."], "caution": "Some of these results are doubtful; see the notes after them.", "values": {"gap_slope_with_pressure_meV_per_GPa": 11.8, "gap_slope_with_log_volume_eV": -1.2, "least_direct_gap_slope_with_log_volume_eV": null, "hydrostatic_bulk_modulus_GPa": 102}, "structure": {"cell": {"a": 10.214, "b": 9.682, "c": 5.389, "beta": 102.13}, "sites": [["Cd", "4e", 0, 0.0959, 0.25], ["Cd", "4e", 0, 0.7114, 0.25], ["Ge", "8f", 0.2045, 0.4107, 0.2758], ["O", "8f", 0.1217, 0.0934, 0.653], ["O", "8f", 0.1244, 0.2672, 0.1303], ["O", "8f", 0.1472, 0.4468, 0.5637]], "relaxed_in": "r²SCAN", "starting_structure": "a measured one from the Crystallography Open Database"}, "ground_state": {"method": "r²SCAN", "program": "dft", "energy_above_hull_meV_per_atom": 5, "band_gap_eV": 2.18, "magnetic_order": "none"}, "notes_on_the_results": {"notes": ["With 2% less and more volume (steps of 0.02 in ln V), and the shape and atoms relaxed, the pressure changes by +2.21 and −1.87 GPa, which is a bulk modulus of 102 GPa. Each 1% of volume changes a by 0.33%, b by 0.45% and c by 0.33%, and the angles too.", "The r²SCAN gap changes by +27 meV when squeezed and by −21 meV when stretched, so dE/d ln V is −1.20 eV and dE/dP is 11.8 meV per GPa.", "The least direct gap changes by +37 meV when squeezed and by −27 meV when stretched. Those make no single slope. The squeezed side alone gives a dE/d ln V of −1.86 eV and the stretched side −1.36, and neither counts as a result."]}, "run_times": {"this_property": ["r²SCAN relaxation in a fixed cell, 9 runs (20 atoms, 144 k-points): from 12 s (4 steps) to 27 s (3 steps) on 16 vCPUs, summing to 2.5 min.", "r²SCAN single point with band energies, 3 runs (20 atoms, 40 k-points, bands at 62 k-points): 6 to 7 s each on 16 vCPUs (AMD EPYC), summing to 19 s.", "Together these used 46 vCPU-minutes."]}}